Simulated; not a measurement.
{"formula": "CrZrSe3", "space_group": "R-3", "property": "magnetic moments under pressure", "method": {"name": "r²SCAN, from cells of slightly less and more volume with the shape and atoms relaxed, at 0 K", "program": "dft", "known_error": "In our tests of r²SCAN on three strongly magnetic metals, the net moment's fall with pressure was within 12% of the measured one in two of them, but three times too small in YFe₂, and in 29 crystals whose d ln m/d ln V was 1 or more, another meta-GGA found no magnetic order in half, and typically differed by a factor of two in the rest."}, "notes": ["The remaining notes are on the crystal's structure and ground state.", "Without a U, r²SCAN can turn an insulating sulfide or selenide with moments into a metal, as r²SCAN did GaV₄S₈ in our tests, though most such metals had no gap in HSE06 either.", "r²SCAN can give a metal moments that are too large, or that the real one lacks, and can choose the wrong order.", "r²SCAN puts the magnetic metals Cr, Fe and Co too low in energy beside many of their compounds, so this crystal's energy above the hull may be too high."], "caution": "The crystal's structure or ground state is in some doubt; see the notes after the results.", "values": {"log_moment_slope_with_log_volume": 0.25, "hydrostatic_bulk_modulus_GPa": 71.6}, "structure": {"cell": {"a": 6.553, "c": 18.258}, "sites": [["Cr", "6c", 0, 0, 0.1599], ["Zr", "6c", 0, 0, 0.341], ["Se", "18f", 0.0109, 0.3504, 0.4201]], "relaxed_in": "r²SCAN", "starting_structure": "a calculated one from the Alexandria database"}, "ground_state": {"method": "r²SCAN", "program": "dft", "energy_above_hull_meV_per_atom": 57, "magnetic_order": "ferromagnetic"}, "notes_on_the_results": {"notes": ["With 2% less and more volume (steps of 0.02 in ln V), and the shape and atoms relaxed, in the same magnetic order, the pressure changes by +1.50 and −1.37 GPa, which is a bulk modulus of 71.6 GPa. Each 1% of volume changes a by 0.38% and c by 0.24%.", "The integral of the spin density's size, which is 0.91 μB per atom, changes by −0.52% when squeezed and by +0.49% when stretched, so d ln m/d ln V is 0.25. The net moment doesn't change.", "The remaining notes are on the crystal's structure and ground state.", "The Cr ions lie on a symmetry axis and, by a rough count from the net moment, may have their d level partly filled, and no run started from a Jahn–Teller distortion that alternates from ion to ion. So r²SCAN could have missed a gap that needs such a distortion, or an order of the orbitals or charges."]}, "run_times": {"this_property": ["r²SCAN relaxation in a fixed cell, 5 runs (10 atoms, 432 k-points, spin-polarised): from 32 s (1 step) to 62 s (4 steps) on 16 vCPUs (Intel Xeon), summing to 4.0 min."]}}